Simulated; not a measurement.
{"formula": "TmTe", "space_group": "Fm-3m", "property": "relaxed structure and ground state", "method": {"name": "r²SCAN0", "program": "dft", "in_general": "The crystal is relaxed with density functional theory in a plane-wave PAW code, using r²SCAN0, a hybrid of r²SCAN with a quarter of exact exchange, with spin. DFT starts from a learned potential's guess (PET-MAD or PET-OMat) where that lies near the starting structure, and from the starting structure too where the guess goes far. A few collinear magnetic orders are tried wherever a moment survives, and the relaxation keeps the starting symmetry unless such an order lowers it. All this is at 0 K, for perfectly ordered crystals, without zero-point energy, spin–orbit coupling, a Hubbard U or long-range dispersion forces. Here r²SCAN relaxes each crystal first and searches its magnetic orders. r²SCAN0 then relaxes it again on a coarser k-mesh, and its energy is corrected to the usual mesh by the change that r²SCAN shows between the two. In HSE06, where we tested it, that leaves an error of about 2 meV per atom in an insulator, and up to 20 in a metal. Where both functionals give a crystal no moments and a gap of over 0.15 eV, and r²SCAN shows that the coarser mesh displaces its structure, that is corrected in the same way.", "caveats": ["The formation energy may be measured from another state of elemental Tm than the real one, which is trivalent (Temmerman et al., arXiv:cond-mat/0610263). With 4f in the valence, our tests mostly made that metal partly or wholly divalent.", "Spin–orbit coupling, which is left out, may narrow this gap. In our tests on 257 tellurides, pooled over methods from PBE and r²SCAN to hybrids and G₀W₀, it took 0.2 eV off the gap in the median, and up to 0.6.", "Its ground states have the 4f electrons of Tm in the valence, without multiplets, so a moment is a spin moment alone. The real Tm²⁺ ion also has a larger orbital moment."]}, "notes": ["The formation energy may be measured from another state of elemental Tm than the real one, which is trivalent (Temmerman et al., arXiv:cond-mat/0610263). With 4f in the valence, our tests mostly made that metal partly or wholly divalent."], "caution": "Some of these results are doubtful; see the notes after them.", "values": {"volume_Å3_per_atom": 32.73, "density_g_per_cm3": 7.52, "formation_energy_eV_per_atom": -1.661, "band_gap_eV": 1.38, "least_direct_gap_eV": 1.38, "magnetic_order": "antiferromagnetic", "net_spin_moment_μB_per_formula_unit": 0.0, "largest_atomic_spin_moment_μB": 1.02}, "structure": {"cell": {"a": 6.397}, "sites": [["Tm", "4a", 0, 0, 0], ["Te", "4b", 0.5, 0.5, 0.5]], "relaxed_in": "r²SCAN0", "starting_structure": "a measured one from the Crystallography Open Database", "before_relaxation": {"space_group": "Fm-3m", "cell": {"a": 6.338}, "sites": [["Tm", "4a", 0, 0, 0], ["Te", "4b", 0.5, 0.5, 0.5]]}}, "measured": ["Measured at an unlisted temperature: a = 6.338 Å (Abdusalyamova et al., Journal of Alloys and Compounds 205, 107, 1994; COD 1539394). The relaxed volume is 2.8% larger."], "notes_on_the_results": {"notes": ["Relaxed TmTe: space group Fm-3m, 2 atoms in the primitive cell, 32.73 Å³ per atom, 7.52 g/cm³", "Neighbours: Tm has 6 Te at 3.20 Å [TmTe₆ octahedron]. Te has 6 Tm at 3.20 Å.", "DFT ends in this structure both from the starting structure and from a learned potential's guess.", "Formation energy: −1.661 eV per atom, from hcp Tm (space group P6_3/mmc, ferromagnetic in the lowest state that our search found in r²SCAN0) and trigonal Te (space group P3_121).", "Tm's 4f electrons are in the valence, without spin–orbit coupling or multiplets, so its moment is a spin moment alone. The real Tm²⁺ ion also has a larger orbital moment.", "Magnetism: antiferromagnetic, with no net moment. Spins are opposed in half of the Tm–Tm pairs at 4.52 Å and in 2/3 at 6.40 Å. The spins form (110) layers 2.3 Å apart, two up and two down. The pairs that Te bridges at over 140° are Tm–Te–Tm at 6.40 Å (180°), 2/3 opposed. The moments within atomic spheres, whose radii are about 0.4 of each atom's shortest bond and so grow with it, are Tm ±1.02 μB. r²SCAN searched the magnetic orders from 14 collinear starts, and its best with opposed spins was then relaxed in r²SCAN0, as were parallel spins. In r²SCAN0 it lies 0.2 meV per Tm below them, which is too little to rank them. r²SCAN ranked the orders without a gap, which changes the couplings, so an order that wasn't tried in r²SCAN0 may lie lower. In r²SCAN itself, the best order with opposed spins lies 4.8 meV per Tm below parallel spins.", "r²SCAN0 began from r²SCAN's result, and ran on a coarser k-mesh. r²SCAN makes this crystal a metal, unlike r²SCAN0, so it can't correct the energy for that mesh, which may leave it off by a few meV per atom.", "r²SCAN had relaxed the crystal to 30.60 Å³ per atom.", "Band gap (r²SCAN0): 1.38 eV, direct. That is in the zone of the magnetic cell, which is 4 times as large as the crystal's primitive cell and folds its bands. Spin–orbit coupling, which is left out, may narrow this gap. In our tests on 257 tellurides, pooled over methods from PBE and r²SCAN to hybrids and G₀W₀, it took 0.2 eV off the gap in the median, and up to 0.6. On this structure r²SCAN has no gap."]}, "run_times": {"this_calculation": ["The learned potential PET-OMat, first guess at the structure, which DFT may not use (2 atoms): 6 s on 4 vCPUs (AMD EPYC).", "r²SCAN single point, 20 runs: from 4 s (2 atoms, 6×6×6 k-mesh, spin-polarised, light settings) to 5.8 min (4 atoms, 512 k-points, spin-polarised, light settings) on 4 vCPUs, summing to 16 min.", "r²SCAN single point, 2 runs (8 atoms, spin-polarised): 17 s (320 k-points) and 3.3 min (864 k-points) on 16 vCPUs.", "r²SCAN relaxation, 4 runs (2 atoms, spin-polarised): from 25 s (8×8×8 k-mesh, 4 steps) to 2.7 min (12×12×12 k-mesh, 7 steps) on 4 vCPUs (Intel Xeon), summing to 5.2 min.", "r²SCAN relaxation (4 atoms, 1,728 k-points, spin-polarised, 4 steps): 2.6 min on 16 vCPUs (Intel Xeon).", "r²SCAN+U single point, 11 runs: from 5 s (2 atoms, 5×5×5 k-mesh, spin-polarised) to 1.9 min (8 atoms, 256 k-points, spin-polarised, light settings) on 4 vCPUs (Intel Xeon), summing to 4.8 min.", "r²SCAN+U single point (4 atoms, 1,728 k-points, spin-polarised): 46 s on 16 vCPUs (Intel Xeon).", "r²SCAN+U search for the lowest filling of the orbitals, 2 runs (spin-polarised, light settings): 21 s (4 atoms, 25 k-points) and 46 s (2 atoms, 4×4×4 k-mesh) on 4 vCPUs (Intel Xeon).", "r²SCAN0 single point, 2 runs (8 atoms, 128 k-points, spin-polarised): 8.1 to 11 min each on 32 vCPUs.", "r²SCAN0 single point, 3 runs (spin-polarised): from 42 s (2 atoms, 8×8×8 k-mesh) to 15 min (8 atoms, 72 k-points) on 16 vCPUs (Intel Xeon), summing to 17 min.", "PBEsol+U single point, 6 runs (spin-polarised): from 4 s (2 atoms, 4×4×4 k-mesh) to 18 s (8 atoms, 18 k-points) on 4 vCPUs (Intel Xeon), summing to 54 s.", "PBEsol+U search for the lowest filling of the orbitals, 2 runs (spin-polarised, light settings): 5 s (2 atoms, 4×4×4 k-mesh) and 80 s (8 atoms, 18 k-points) on 4 vCPUs (Intel Xeon).", "r²SCAN0 relaxation (8 atoms, 128 k-points, spin-polarised, 5 steps): 23 min on 32 vCPUs (Intel Xeon).", "r²SCAN0 relaxation (2 atoms, 8×8×8 k-mesh, spin-polarised, 4 steps): 2.6 min on 16 vCPUs (Intel Xeon).", "r²SCAN single point with band energies (8 atoms, 320 k-points, bands at 180 k-points, spin-polarised): 1.7 min on 16 vCPUs (Intel Xeon).", "r²SCAN0 single point with band energies (8 atoms, 72 k-points, bands at 9 k-points, spin-polarised): 9.8 min on 16 vCPUs (AMD EPYC).", "Together these used 35 vCPU-hours."]}}